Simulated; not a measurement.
{"formula": "Sb4Se3S3", "space_group": "Pmc2_1", "property": "point defect", "of": {"defect": "Se on Sb's site", "site": ["Sb", "2b", 0.5, 0.2098, 0.6225]}, "method": {"name": "r²SCAN+rVV10 supercell at one k-point, searched from several starting structures in PBEsol, corrected for its size, and set against HSE06's band edges", "program": "VASP 6.6.1, with our DFT code for the band edges and the permittivity, and pydefect 0.10.1 for the correction", "known_error": "This sort of defect wasn't checked systematically, but donors' levels deeper than 0.1 eV were 0.4 eV from measured ones on average, and anion vacancies' 0.6 eV; formation energies were 0.5 eV off for Schottky and Frenkel pairs, nearly all in halides, and a like calculation of neutral oxygen vacancies was 0.8 eV off."}, "notes": ["Charges from +1 to −1 were calculated, in a supercell of 60 atoms whose images lie 11.4 Å apart. There, at one mean-value k-point, away from Γ, VASP relaxed 14 defect structures with PBEsol, and then, with r²SCAN+rVV10, the best at each charge that the defect held. A relaxation stops, often at its first step in the second functional, once it is predicted to gain under 4 meV more in the first or 8 meV in the second, and that gain is counted. One that runs out of steps may have up to 50 meV left. The size correction (after Kumagai and Oba) uses a static permittivity of 12 to 130 by axis. Of three sites it is on the one that is lowest at a charge of +1, by 0.18 and 0.25 eV in PBEsol. Its other charges were started only there, and on another site its levels may differ. Of the four sites that Sb has, only three were calculated.", "Only the nearest neighbours are listed, so longer bonds may be left out.", "The remaining notes are on the crystal's structure and ground state.", "Without spin–orbit coupling, a narrow gap in r²SCAN+rVV10 of a compound of Sb, Te, Hg or Tl can be too wide as well as too narrow."], "values": {"host_band_gap_eV": 1.49, "stable_charges": [1, -1], "transition_levels": [{"charges": "+1/-1", "above_valence_band_eV": 0.78, "below_conduction_band_eV": 0.71}], "formation_energy_with_fermi_level_at_valence_band_top_eV": {"+1": 0.12, "0": 1.03, "-1": 1.68}, "formation_energy_with_fermi_level_in_mid_gap_eV": 0.87, "growth_for_these_energies": {"favours_the_defect": "most", "chemical_potentials_from_elements_at_0_K_eV": {"Se": -0.01, "Sb": -0.71}, "in_equilibrium_with": ["the phases into which the crystal would decompose, in its place", "solid Sb₂Se₃ from the Materials Project", "solid SbSe₂ (structure by analogy)"]}, "opposite_growth": {"chemical_potentials_from_elements_at_0_K_eV": {"Se": -0.48, "Sb": 0.0}, "in_equilibrium_with": ["the phases into which the crystal would decompose, in its place", "elemental Sb", "solid Sb₂Se₃ from the Materials Project"], "adds_to_formation_energy_eV": 1.18}, "capture_of_a_carrier": {"charge_before": 0, "captures": "electron", "zero_phonon_line_eV": 0.84, "relaxation_energy_eV": 0.6, "mean_phonon_energy_meV": 12, "huang_rhys_factor": 50.4, "classical_barrier_to_nonradiative_capture_eV": 0.02, "emission_peak_if_radiative_eV": null, "emission_width_at_300_K_eV": null}}, "structure": {"cell": {"a": 3.913, "b": 11.407, "c": 11.611}, "sites": [["Sb", "2a", 0, 0.0885, 0], ["Sb", "2a", 0, 0.2937, 0.3222], ["Sb", "2b", 0.5, 0.2098, 0.6225], ["Sb", "2b", 0.5, 0.4212, 0.9395], ["Se", "2a", 0, 0.049, 0.6869], ["Se", "2a", 0, 0.3815, 0.5285], ["Se", "2b", 0.5, 0.1233, 0.4152], ["S", "2a", 0, 0.3099, 0.8472], ["S", "2b", 0.5, 0.1968, 0.0932], ["S", "2b", 0.5, 0.4454, 0.2651]], "relaxed_in": "r²SCAN+rVV10", "starting_structure": "a calculated one from the Materials Project"}, "ground_state": {"method": "r²SCAN+rVV10", "program": "our DFT code", "energy_above_hull_meV_per_atom": 7, "magnetic_order": "none"}, "notes_on_the_results": {"notes": ["Aligned by the mean electrostatic potential, HSE06's valence-band top lies 0.21 eV below r²SCAN+rVV10's, and its conduction-band bottom 0.15 eV above r²SCAN+rVV10's, whose gap is 1.13 eV with the supercell's settings. These values leave out spin–orbit coupling, which narrows the ground state's gap by 0.05 eV. Unless it is said below, a deep level stays put while those edges move, so its depth changes by that edge's shift.", "The level (+1/−1) takes more than one electron at once (negative U), and there the charge 0 lies 0.13 eV higher.", "At a charge of +1, it has 5 Se at 2.36 to 3.04 Å, where Sb had 5 Se at 2.60 to 2.98 Å, and lies 0.5 Å off the site. At a charge of −1, it has 2 Se at 2.38 Å, where Sb had 5 Se at 2.60 to 2.98 Å (of which 3 Se are now 3.58 to 3.89 Å away), and lies 1.2 Å off the site.", "These energies put the crystal 7 meV per atom above its competing phases of other formulas, which is within the functional's error, so it is taken as level with them, which narrows the chemical potentials' range or fixes them.", "At a charge of 0 the defect can capture an electron from the conduction-band bottom, which frees 0.84 eV. The atoms then move, by 14.7 amu^½ Å in mass-weighted distance, and give 0.60 eV to phonons, so the emission peaks at 0.24 eV. Of that relaxation, 0.10 eV is the correction for the cell's size, mostly for the ions' polarisation beyond it. The motion and its forces are only those within the cell. By the forces that set off that motion, the phonons' mean energy is 12 meV, and so the Huang–Rhys factor is 50. That makes the band 0.20 eV wide at half its height in the cold, and 0.42 eV at 300 K. The two states' parabolas cross 0.02 eV up, which is the classical barrier to capture without light. Any error in HSE06's gap passes into these energies. This capture is at the level (0/−1), 0.65 eV above the valence-band top and 0.84 eV below the conduction-band bottom. That isn't among the levels above, since the state at a charge of 0 misses being stable by 0.13 eV where it comes nearest. In that state, with one unpaired electron and 64% of the atoms' spin on two Se, it has 3 Se at 2.34 to 3.13 Å, where Sb had 5 Se at 2.60 to 2.98 Å (of which 2 Se are now 3.05 to 3.21 Å away), and lies 0.5 Å off the site. Stiff modes rule the phonons' mean energy, so the Huang–Rhys factor is a lower bound. By these energies so much of what the capture frees goes to phonons that it would hardly give light, so its peak and width are only for information. In our tests in GaN, this method's emission peaks were 0.15 to 0.9 eV too low."]}, "run_times": {"this_property": ["Our DFT code, r²SCAN single point, 2 runs (20 atoms): 11 s (20 k-points) and 1.7 min (90 k-points) on 4 vCPUs.", "Our DFT code, r²SCAN single point with band energies, 3 runs (20 atoms): from 8 s (48 k-points, bands at 4 k-points) to 37 s (20 k-points, bands at 60 k-points) on 16 vCPUs, summing to 73 s.", "Our DFT code, r²SCAN single point with band energies (20 atoms, 20 k-points, bands at 13 k-points): 23 s on 4 vCPUs (AMD EPYC 9R45).", "Our DFT code, HSE06 single point with band energies (20 atoms, 32 k-points, bands at 2 k-points): 2.9 min on 32 vCPUs (AMD EPYC).", "Our DFT code, r²SCAN DFPT Γ-point phonons, permittivity and Born charges with their ground state (20 atoms, 40 k-points, 160-point k-mesh for the density and further k-points of its own for the field's response): 13 s on one H100 GPU.", "Our DFT code, r²SCAN DFPT Γ-point phonons with their ground state (20 atoms, 162 k-points): 4.8 min on 16 vCPUs (AMD EPYC).", "pydefect, finite-size charge corrections, 15 runs: 2 to 4 s each on 4 vCPUs, summing to 45 s.", "Its runs, timed or not, include those on the perfect crystal, and any on an element, but not those behind its hull of competing phases."]}}